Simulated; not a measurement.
{"formula": "WMoSe4", "space_group": "P-6m2", "property": "core-level shift in X-ray photoemission", "of": {"line": "W 4f", "reference": "tungsten, in space group 229"}, "method": {"name": "r²SCAN without spin–orbit coupling, with a core electron taken out of one atom in a supercell of 48 atoms, and the valence electrons relaxed (ΔSCF). Our own script subtracts the reference crystal's result", "program": "VASP 6.6.1, with our DFT code and pydefect 0.10.1 for a charged supercell's images", "known_error": "In our tests on 31 lines of mostly covalent crystals with a gap and no oxygen or halogen, it missed the measured shifts by 0.3 eV on average, usually too high, and by about 0.9 in diamond, AlN and ZnS, while in ionic oxides most shifts were about 1 eV too high."}, "notes": ["The hole leaves the supercell charged. The screening part includes a correction of +0.12 eV for its periodic images, with the electrons' permittivity of 6.6 to 15.2 that our DFT code gives in r²SCAN.", "Counted from the valence band's top, as the known error's measurements of such crystals are too, a shift tells as much of that top as of the atom's charge. Counted from the Fermi level, as most spectra are, the line would lie higher by up to that top's real distance from the conduction band. The top is r²SCAN's, whose error differs between kinds of state, so a small shift between two crystals with unlike tops may be the functional's.", "A positive shift is a higher binding energy than the reference's. The initial-state part is from the level's depth in the ground state, and the screening part is positive where the hole is screened less well than in the reference. Satellites, vibrations and surfaces are left out.", "The level's depth is from the crystal's own cell, and the screening part from two runs of the supercell with the same settings, with the hole and without. There the hole's atom is a species of its own, and the others may have softer PAW files.", "The reference was calculated at its measured structure."], "caution": "The crystal's structure or ground state is in some doubt; see the notes after the results.", "structure": {"cell": {"a": 3.305, "c": 13.125}, "sites": [["W", "1a", 0, 0, 0], ["Mo", "1d", "1/3", "2/3", 0.5], ["Se", "2h", "1/3", "2/3", 0.1267], ["Se", "2i", "2/3", "1/3", 0.3737]], "relaxed_in": "r²SCAN+rVV10", "starting_structure": "a calculated one from the Open Quantum Materials Database"}, "values": {"binding_energy_from_the_valence_band_top_eV": 31.8, "binding_energy_shift_eV": 0.4, "initial_state_part_eV": 0.3, "screening_part_eV": 0.1, "counted_from": "the valence band's top", "reference_counted_from": "the Fermi level"}, "ground_state": {"method": "r²SCAN+rVV10", "program": "our DFT code", "energy_above_hull_meV_per_atom": 3, "magnetic_order": "none"}, "notes_on_the_results": {"notes": ["The remaining notes are on the crystal's structure and ground state.", "The crystal's relaxation began in space group Amm2 with 6 atoms in the primitive cell, and ended within 0.03 Å of the higher symmetry of space group P-6m2.", "At its size, the gap in r²SCAN+rVV10 is typically 20 to 40% too narrow, by our tests, and can be under half the real one."]}, "run_times": {"this_property": ["Our DFT code, r²SCAN DFPT permittivity and Born charges with their ground state (6 atoms, 256 k-points, further k-points of its own for the field's response): 36 s on 16 vCPUs (AMD EPYC).", "pydefect, image-charge correction: 2 s on 4 vCPUs (Intel Xeon).", "Its runs, timed or not, include those on its reference."]}}